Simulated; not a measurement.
{"formula": "CuNiF5", "space_group": "Immm", "property": "refractive index and optical absorption", "method": {"name": "r²SCAN+U by independent particles, moved to HSE06's gap, without excitons, local fields, phonons or spin–orbit coupling", "program": "dft", "known_error": "We have no test on magnets, and in our tests on 54 other crystals with direct gaps over 1.2 eV, it missed the refractive index measured below the gap by 3% on average."}, "notes": ["In a magnet one shift for all transitions is crude, and those within an ion's own shell, which colour many such crystals, are missing. Its magnetic order, with its orbitals, has less symmetry than the given structure, and so adds to any difference between polarisations. Domains, or warmth, would average that part out.", "The onsets share the error of HSE06's gap. In our tests on 44 magnetic insulators of 3d metals, HSE06 missed the measured gap, mostly an edge of absorption, by 0.7 eV on average, and was usually too wide.", "The remaining notes are on the crystal's structure and ground state.", "r²SCAN+U can choose the wrong magnetic order, or give one to a crystal that really has none."], "caution": "Some of these results are doubtful; see the notes after them.", "values": {"refractive_index_at_long_wavelengths": 1.95, "electronic_permittivity": 3.78, "refractive_index_at_589_nm": 2.21, "refractive_index_at_589_nm_by_polarisation": {"along a": 2.12, "along b": 1.98, "along c": 2.5}, "birefringence_at_long_wavelengths": 0.272, "birefringence_at_589_nm": 0.523, "abbe_number": null, "onset_of_direct_absorption_at_1_per_μm_eV": 2.75, "onset_above_band_gap_eV": 0.18, "onset_of_direct_absorption_at_10_per_μm_eV": 2.8, "direct_absorption_at_589_nm_per_μm": 0, "efficiency_of_an_ideal_solar_cell_0.5_μm_thick_by_direct_absorption_percent": 8.0}, "structure": {"cell": {"a": 3.607, "b": 6.17, "c": 7.53}, "sites": [["Cu", "2a", 0, 0, 0], ["Ni", "2c", 0.5, 0.5, 0], ["F", "2b", 0, 0.5, 0.5], ["F", "4g", 0, 0.3079, 0], ["F", "4i", 0, 0, 0.2492]], "relaxed_in": "r²SCAN+U (U = 2.4 eV on Ni)", "starting_structure": "a calculated one from the Alexandria database"}, "ground_state": {"method": "r²SCAN+U", "program": "dft", "energy_above_hull_meV_per_atom": 78, "magnetic_order": "antiferromagnetic"}, "notes_on_the_results": {"notes": ["Every transition is moved up by 1.08 eV, which makes the least direct gap 2.57 eV, as in HSE06. That is also its band gap.", "The transition across r²SCAN+U's least direct gap is forbidden or nearly so: its Kane energy 2|p|²/m is under 0.01 eV. No transition at that point up to 3.0 eV higher has a mean Kane energy of 1 eV.", "The polarisations' onsets lie close together: their spread, from where one reaches 1 per μm to where all do, is 0.07 eV.", "Up to 10 eV, the mean ε₂, smoothed by 0.1 eV, has peaks of 6.6 at 3.2 eV, 1.0 at 5.6 eV, 1.5 at 6.7 eV and 0.76 at 8.1 eV.", "The mean index rises by 0.4084 from 656 to 486 nm, for an Abbe number of 3.0, which doesn't count, since the crystal absorbs at or near those wavelengths.", "Sunlight (AM1.5G) offers 5.3 mA/cm² above the band gap of 2.57 eV, of which a film 500 nm thick on a mirror, with no reflection at its front, absorbs 3.9. With only the radiative loss of a perfect absorber with that gap, a film's efficiency would be 8.0%.", "The order of its spins splits polarisations that the given structure makes alike, so the spread of the onsets is unsure, and the birefringence may owe something to that order.", "The remaining notes are on the crystal's structure and ground state.", "In its magnetic order, a distortion strains the crystal by up to 0.3% and shifts atoms by up to 0.02 Å, which is averaged out in the structure that is given.", "The crystal has moments on Cu, which has no U, and in our tests on such compounds the gap in r²SCAN+U was typically a third of HSE06's."]}, "run_times": {"this_property": ["HSE06 single point with band energies (14 atoms, 45 k-points, bands at 7 k-points, spin-polarised): 30 s on 16 vCPUs (AMD EPYC).", "r²SCAN+U single point with independent-particle optics (14 atoms, 243 k-points, 121 bands, k·p interpolation between the k-points, spin-polarised): 54 s on 16 vCPUs (AMD EPYC).", "r²SCAN+U single point with independent-particle optics (14 atoms, 243 k-points, 1 k-point for the optics, 28 empty bands, spin-polarised): 21 s on 16 vCPUs (AMD EPYC).", "Together these used 28 vCPU-minutes."]}}